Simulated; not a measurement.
{"formula": "CeHf3O8", "space_group": "P-1", "property": "band gap under pressure", "method": {"name": "r²SCAN, from cells of slightly less and more volume with the shape and atoms relaxed, at 0 K", "program": "dft", "known_error": "In our tests of r²SCAN on nine mostly stiff crystals without moments, the gap's dE/d ln V was on average 1.0 eV from the measured one and its dE/dP 7 meV per GPa, though a soft crystal's error per GPa can be many times that."}, "notes": ["The slopes leave out spin–orbit coupling, which can change them.", "The remaining notes are on the crystal's structure and ground state.", "The gap in r²SCAN is typically 20 to 30% too narrow, by our tests."], "structure": {"cell": {"a": 5.239, "b": 5.429, "c": 10.404, "alpha": 89.47, "beta": 88.98, "gamma": 82.34}, "sites": [["Ce", "2i", 0.2369, 0.2131, 0.2633], ["Hf", "2i", 0.2225, 0.7101, 0.4822], ["Hf", "2i", 0.2289, 0.2222, 0.7698], ["Hf", "2i", 0.2333, 0.7095, 0.9865], ["O", "2i", 0.0119, 0.4838, 0.1216], ["O", "2i", 0.0455, 0.9601, 0.1212], ["O", "2i", 0.0505, 0.465, 0.6238], ["O", "2i", 0.065, 0.9808, 0.6203], ["O", "2i", 0.4281, 0.9067, 0.8629], ["O", "2i", 0.4434, 0.8539, 0.3464], ["O", "2i", 0.4483, 0.3687, 0.4094], ["O", "2i", 0.4683, 0.3985, 0.8906]], "relaxed_in": "r²SCAN", "starting_structure": "an ordered model of a disordered alloy, made by putting other elements into a structure from the Materials Project or the Crystallography Open Database and relaxing it with the learned potential PET-OMat"}, "values": {"gap_slope_with_pressure_meV_per_GPa": null, "gap_slope_with_log_volume_eV": null, "least_direct_gap_slope_with_log_volume_eV": null, "hydrostatic_bulk_modulus_GPa": null}, "ground_state": {"method": "r²SCAN", "program": "dft", "energy_above_hull_meV_per_atom": 62, "band_gap_eV": 2.39, "band_gap_with_spin_orbit_eV": 2.3, "magnetic_order": "none"}, "notes_on_the_results": {"notes": ["Under pressure the cell's shape doesn't follow smoothly, so the numbers that follow may be far off, and don't count as results. With 2% less and more volume (steps of 0.02 in ln V), and the shape and atoms relaxed, the pressure changes by +2.25 and −3.03 GPa, which is a bulk modulus of 132 GPa. Each 1% of volume changes a by 0.31%, b by 0.43% and c by 0.33%, and the angles too. The r²SCAN gap changes by +51 meV when squeezed and by −70 meV when stretched. Those make no single slope, as the bottom of the conduction bands moves to another k-point when stretched. The squeezed side alone gives a dE/d ln V of −2.55 eV and the stretched side −3.48, and neither counts as a result. The least direct gap changes by +68 meV when squeezed and by −66 meV when stretched, so its dE/d ln V is −3.37 eV and its dE/dP is 25.5 meV per GPa."]}, "run_times": {"this_property": ["r²SCAN relaxation in a fixed cell, 11 runs (24 atoms, 147 k-points): from 1.7 min (4 steps) to 3.4 min (8 steps) on 16 vCPUs (AMD EPYC), summing to 32 min.", "r²SCAN single point with band energies, 3 runs (24 atoms, 40 k-points, bands at 40 k-points): 16 to 18 s each on 16 vCPUs (AMD EPYC), summing to 50 s.", "Together these used 8.8 vCPU-hours."]}}